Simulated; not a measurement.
{"formula": "C12H11NO3", "space_group": "Pc", "property": "orbital make-up of the electronic states", "method": {"name": "r²SCAN+rVV10, with Löwdin's projections of the states", "program": "our DFT code", "known_error": "In our tests on 61 crystals, our DFT code and VASP agreed within 0.05 eV on a centre and 1 point on a share nine times in ten, but another choice of orbitals often changes a share by 10 to 60% of itself, and typically moves a centre by 0.1 eV, or by 0.3 for an early metal's d and 0.7 for a metal's p."}, "notes": ["Our DFT code projects the states on free atoms' orbitals, made orthogonal by Löwdin's method, and our own script averages over energy, so counts and shares are approximate.", "A shell's centre is the mean energy of the middle 80% of its filled states, over all its element's atoms, and its marks are the means around their 10% and 90% points. Its count includes its share of the bonds, so a formally empty shell has one too.", "Energies are from the valence-band top, and states are counted down to −12 eV. A shell may have gaps between its marks, so its centre is a mean and needn't be a level. Weight in a distant band can pull a mark far out, and the centre too.", "The shares of the highest filled and the lowest empty state are means over any states that are degenerate with them. Those within 0.3 eV can differ, since a flatter band nearby can outweigh that state.", "The rest of the states lies in shells that aren't named, such as most elements' outer s, or in no orbital, as between the atoms.", "The remaining notes are on the crystal's structure and ground state.", "In a crystal of molecules, the gap in r²SCAN+rVV10 was typically 35 to 45% narrower than by G₀W₀ in our tests."], "caution": "Some of these results are doubtful; see the notes after them.", "values": {"filled_shells": {"C 2p": {"electrons_per_atom": 2.8, "centre_eV": -4.61, "lower_mark_eV": -9.4, "upper_mark_eV": -0.6}, "H 1s": {"electrons_per_atom": 0.7, "centre_eV": -5.88, "lower_mark_eV": -9.9, "upper_mark_eV": -2.7}, "O 2p": {"electrons_per_atom": 4.7, "centre_eV": -3.09, "lower_mark_eV": -7.6, "upper_mark_eV": -0.3}, "N 2p": {"electrons_per_atom": 3.5, "centre_eV": -6.33, "lower_mark_eV": -10.7, "upper_mark_eV": -2.3}}, "shares_within_0.3_eV_of_the_valence_band_top_percent": {"O 2p": 49, "C 2p": 48, "N 2p": 1, "the rest": 1}, "shares_within_0.3_eV_of_the_conduction_band_bottom_percent": {"C 2p": 71, "N 2p": 22, "O 2p": 1, "H 1s": 1, "the rest": 5}, "shares_of_the_highest_filled_state_percent": {"C 2p": 62, "O 2p": 35, "N 2p": 2, "the rest": 1}, "shares_of_the_lowest_empty_state_percent": {"C 2p": 70, "N 2p": 23, "O 2p": 2, "H 1s": 1, "the rest": 5}}, "structure": {"cell": {"a": 4.988, "b": 10.018, "c": 10.118, "beta": 98.46}, "sites": [["C", "2a", 0, -0.0036, 0], ["C", "2a", 0.0613, 0.08, 0.1102], ["C", "2a", 0.0594, 0.4008, 0.6595], ["C", "2a", 0.4799, 0.3266, 0.0522], ["C", "2a", 0.5986, 0.1255, 0.9262], ["C", "2a", 0.6285, 0.3143, 0.4751], ["C", "2a", 0.6605, 0.2104, 0.0358], ["C", "2a", 0.6699, 0.261, 0.6043], ["C", "2a", 0.7666, 0.0187, 0.9087], ["C", "2a", 0.808, 0.4125, 0.4443], ["C", "2a", 0.8914, 0.1863, 0.1284], ["C", "2a", 0.8858, 0.3045, 0.6961], ["H", "2a", 0.1329, 0.0859, 0.4841], ["H", "2a", 0.149, 0.4743, 0.0056], ["H", "2a", 0.2425, 0.0633, 0.1819], ["H", "2a", 0.2336, 0.439, 0.7245], ["H", "2a", 0.4452, 0.3099, 0.2948], ["H", "2a", 0.4166, 0.1449, 0.8562], ["H", "2a", 0.5334, 0.1843, 0.6302], ["H", "2a", 0.7175, 0.0474, 0.3238], ["H", "2a", 0.7883, 0.4597, 0.3472], ["H", "2a", 0.9234, 0.264, 0.7963], ["H", "2a", 0.9389, 0.2525, 0.2136], ["O", "2a", 0.3255, 0.3672, 0.9503], ["O", "2a", 0.424, 0.2714, 0.3856], ["O", "2a", 0.4915, 0.3801, 0.1662], ["N", "2a", 0.0136, 0.4512, 0.5358]], "relaxed_in": "r²SCAN+rVV10", "starting_structure": "a measured one from the Crystallography Open Database"}, "ground_state": {"method": "r²SCAN+rVV10", "program": "our DFT code", "energy_above_hull_meV_per_atom": 183, "magnetic_order": "none"}, "notes_on_the_results": {"notes": ["What a shell has below the lowest energy that is counted, as in the 2s bands of N, O and F, is left out, so its count can be short. That limit may run through a band here, so the marks and centres of N 2p may depend on it."]}, "run_times": {"this_property": ["Our DFT code, r²SCAN+rVV10 single point with density of states (54 atoms, 45 k-points, 396-point k-mesh for the density of states): 4.0 min on 16 vCPUs (Intel Xeon)."]}}